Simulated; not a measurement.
{"formula": "Li3Mn4PaO12", "space_group": "Im-3", "property": "magnetic ground state among collinear orders", "method": {"name": "r²SCAN+U (U = 1.7 eV on Mn)", "program": "dft", "known_error": "On oxides and halides with a U in our tests, it told rightly whether a magnet has a net moment or is an antiferromagnet in 158 of 184, missed measured ordered moments by 0.3 μB on average, and gave an order to 10 of 11 that really have none."}, "notes": ["The moments are spins alone, and a site's is that within a sphere whose radius is about 0.4 of its atom's shortest bond.", "The values with spin–orbit coupling rest on a further run, with no atom moved and the spins started along c. All the others leave it out.", "Few compounds of Pa have been made, so a missing competing phase is likelier than usual.", "In our tests on oxides, the gap in r²SCAN with a U missed measured ones by 0.5 eV on average, and was about as often too wide as too narrow."], "caution": "Some of these results are doubtful; see the notes after them.", "structure": {"cell": {"a": 7.215}, "sites": [["Li", "6b", 0, 0.5, 0.5], ["Mn", "8c", 0.25, 0.25, 0.25], ["Pa", "2a", 0, 0, 0], ["O", "24g", 0, 0.1814, 0.2873]], "relaxed_in": "r²SCAN+U (U = 1.7 eV on Mn)", "starting_structure": "a calculated one from the Alexandria database"}, "values": {"magnetic_order": "ferromagnetic", "kind_of_order_is_decided_in_this_method": true, "net_moment_μB_per_formula_unit": 12.0, "magnetisation_T": 0.74, "site_moments_μB": {"Mn": 2.6, "Pa": 0.04}, "with_spin_orbit": {"sizes_of_spin_moments_μB": {"Mn": 2.6}, "net_spin_moment_μB_per_formula_unit": 11.99}, "without_it_on_the_same_k_points": {"sizes_of_spin_moments_μB": {"Mn": 2.6}, "net_spin_moment_μB_per_formula_unit": 12.0}, "list_of_orders": [{"order": "parallel spins", "energy_meV_per_magnetic_atom": 0}, {"order": "spins opposed in 1/3 of the Mn–Mn pairs at 3.61 Å and 2/3 at 5.10 Å", "energy_meV_per_magnetic_atom": 2.1}, {"order": "spins opposed in 1/6 of the Mn–Mn pairs at 3.61 Å and 1/3 at 5.10 Å", "energy_meV_per_magnetic_atom": 2.7}, {"order": "spins opposed in half of the Mn–Mn pairs at 3.61 Å and half at 5.10 Å", "energy_meV_per_magnetic_atom": 2.9}, {"order": "spins opposed in all of the Mn–Mn pairs at 3.61 Å and none at 5.10 Å", "energy_meV_per_magnetic_atom": 9.5}]}, "ground_state": {"method": "r²SCAN+U", "program": "dft", "energy_above_hull_meV_per_atom": 91}, "notes_on_the_results": {"notes": ["By their coarse meshes of k-points, the list's energies can be several meV off.", "The pairs that O bridges at over 140° are Mn–O–Mn at 3.61 Å (145°).", "This is the lowest state found from eight collinear starts. The list's distances and energies, per Mn, are from rougher runs with fewer k-points, on the structure relaxed from parallel spins. With the two compared states relaxed and with the full k-points, the best other state lies 1.4 meV per Mn higher. The list leaves out further states, from +4.6 up."]}}